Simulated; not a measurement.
{"formula": "Ag2ZnAlSe4", "space_group": "I-4", "property": "electric field gradients and quadrupole couplings", "method": {"name": "r²SCAN+rVV10", "program": "dft", "known_error": "In our tests on 74 crystals, 83 quadrupole couplings of various elements lay typically 10% from the measured ones, and within 25% four times in five, though small ones can be far off."}, "notes": ["The gradients are for atoms at rest. Vzz is the tensor's principal value of largest size. A coupling is the size of eQVzz/h, for the isotope's tabulated quadrupole moment Q (Stone, IAEA, INDC(NDS)-0833, 2021). A site's number counts its element's sites in the structure's order."], "caution": "Some of these results are doubtful; see the notes after them.", "structure": {"cell": {"a": 5.944, "c": 10.908}, "sites": [["Ag", "2a", 0, 0, 0], ["Ag", "2c", 0, 0.5, 0.25], ["Zn", "2b", 0, 0, 0.5], ["Al", "2d", 0, 0.5, 0.75], ["Se", "8g", 0.2225, 0.2538, 0.6264]], "relaxed_in": "r²SCAN+rVV10", "starting_structure": "a calculated one from the Alexandria database"}, "values": {"sites": {"Ag1": {"Vzz_1e21_V_per_m2": 0.96, "asymmetry": 0.0}, "Ag2": {"Vzz_1e21_V_per_m2": 2.43, "asymmetry": 0.0}, "Zn": {"Vzz_1e21_V_per_m2": -0.21, "asymmetry": 0.0, "isotope": "67Zn", "quadrupole_coupling_size_MHz": 0.63, "highest_NQR_line_MHz": 0.189}, "Al": {"Vzz_1e21_V_per_m2": 0.12, "asymmetry": 0.0, "Vzz_axis": "along c", "isotope": "27Al", "quadrupole_coupling_size_MHz": 0.422, "highest_NQR_line_MHz": 0.127}, "Se": {"Vzz_1e21_V_per_m2": 4.92, "asymmetry": 0.64}}}, "ground_state": {"method": "r²SCAN+rVV10", "program": "dft", "energy_above_hull_meV_per_atom": 71, "magnetic_order": "none"}, "notes_on_the_results": {"notes": ["By Löwdin's projections, Al's p orbital along the axis of Vzz holds 0.56 electrons, and the two across it 0.56 each on average. These counts move charge from anions to cations, so they compare only between sites with like neighbours, and to about 0.03 electron. In our tests an imbalance of under 0.2 electron followed the gradient poorly.", "At Ag1, Ag2, Zn and Se, a coarser mesh of k-points may change the gradient by up to a quarter, or by 0.04 × 10²¹ V/m² where it is small."]}, "run_times": {"this_property": ["r²SCAN+rVV10 single point with electric field gradients, 2 runs (8 atoms): 23 s (972 k-points) and 35 s (2,000 k-points) on 16 vCPUs (AMD EPYC).", "r²SCAN+rVV10 single point (8 atoms, 432 k-points): 57 s on 4 vCPUs (AMD EPYC).", "Together these used 19 vCPU-minutes."]}}